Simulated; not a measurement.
{"property": "hyperfine couplings of a paramagnetic defect, as ESR and ENDOR would see them", "host": "silicon", "formula": "Si", "defect": "Ge on a site of Si next to an interstitial Co", "symbol": "Ge_Si–Co_i", "charge": 1, "spin_S": "1", "method": "Every coupling is calculated by DFT, and not measured, in the plane-wave PAW program VASP 6.6.1 (a patched build), with the tensors as in Szász, Hornos, Marsman and Gali (Phys. Rev. B 88, 075202). Each is under its method's name: the screened hybrid HSE06; DD-PBE0, an unscreened hybrid with a share of 1/ε∞ = 0.089 of exact exchange (with ε∞ from HSE06 in our DFT code); the meta-GGA r²SCAN; or the GGA PBEsol. With less exact exchange a trapped carrier tends to spread further. The cell has 216 sites, on r²SCAN's lattice from our DFT code, with the Γ point alone, a cutoff of 400 eV and the PAW files Co_pv, Ge_GW and Si_GW. The starting structure and the spin came from an earlier search over sites, shapes and spins, in r²SCAN and HSE06 in our DFT code. HSE06 relaxed it at that spin, aiming at forces under 0.05 eV/Å. Each method was then made self-consistent at that one structure and spin, from HSE06's orbitals. To show the one k-point's error, which is probably smaller in the hybrids, PBEsol was also run on a 2×2×2 Monkhorst–Pack mesh. The contact term includes VASP's perturbative term for the core's polarisation at Co, which VASP finds with a GGA's potential in every method. It leaves out the frozen core's polarisation at Ge and Si. No quadrupole coupling is given for Ge, as the field gradient there depends too much on the PAW file or on spin–orbit coupling. No zero-field splitting is given, since this method can't give one for spins on heavier atoms or on separate anions. The calculation is scalar-relativistic, with no spin–orbit coupling, and so has no g shift and no orbital term. It has no vibrations either. Nuclear spins, moments and abundances are from EasySpin's table, after Stone (IAEA INDC(NDS)-0658 and 0650).", "lab_check": "For transition-metal guests' own nuclei, the method missed its check against 28 measured couplings: HSE06's median error in a coupling's size was 39%, with 8 within 30%. DD-PBE0's was 39%, r²SCAN's 51% and PBEsol's 48%. Even the 16 d³ and d⁵ ions of V to Fe, which have little orbital moment, were all too small in size in HSE06, by 30 to 57%. The 5 d⁷ and d⁸ ions of Co, Ni and Cu, whose orbital term is left out, were all too large, by 15 to 216%. For nuclei other than transition-metal guests' own, the method passed its check against 73 measured couplings of 45 centres: HSE06's median error in a coupling's size was 7%, with 65 within 30%. DD-PBE0's was 7%, r²SCAN's 10% and PBEsol's 19%. HSE06's median error in 16 measured quadrupole couplings' sizes was 8%, and 58 of 71 centres had the point group of their source's model. Signs weren't checked, and many of the measured values were read from abstracts or from others' tables. Another 8 measured centres have no finished calculation.", "known_error": "In tests in HSE06 on a few centres, the largest coupling of the atom with the most spin changed by up to 7% in a cell twice as large (5 centres, in SiC, AlN, Si₃N₄ and HfO₂), by up to 3% with a higher cutoff and finer grids (9 centres), and by under 1% when relaxed further (10). In the first two of those tests, weaker couplings changed by up to 11% and 6%. All of those were at the Γ point. For five more centres in smaller cells of InGaZnO₄, In₂O₃ and ZnO, three of them at a mean-value point, the higher cutoff and finer grids changed none by over 4%. In narrower gaps the spin reaches further, and the errors are larger: for Se⁺ in Si, in PBEsol, 512 sites on a mesh changed the nearest Si's coupling by about 20%, and a weaker one by over a factor of two. Each PAW file was tested on a few small radicals or free ions, against all-electron X2C in PySCF in the same functional, with the coupling's operator by our own code. Each isotope below has VASP's error in a for the worst test with s-like spin, and for the worst with pure p or d spin, whose a comes from polarisation alone, where there was such a test. Those errors are percentages of the all-electron HSE06 value, and a positive one lies on the side away from zero. With p or d spin, much of r²SCAN's and PBEsol's difference from HSE06 in a is this error in the core's treatment, so b and the atoms' spins compare the functionals more fairly. The field gradients weren't tested in that way. Quadrupole couplings of B, Zn, Ga, Ge and In may be somewhat off. Searching 61 defects again, with three times the random moves, found a lower state at 7 of their 183 stable charges (4%).", "definitions": "Couplings are for H = S·A·I, with the state's whole spin S, and include the sign of the isotope's magnetic moment. The isotropic part a is the contact term. The axial part b is half of the dipolar principal value of largest size, so an axial tensor has a + 2b along its axis and a − b across it. At g = 2, 28.0 MHz splits a line by 1 mT. Vzz is the electric field gradient's principal value of largest size, and η is |Vxx − Vyy|/|Vzz|. In the methods other than HSE06, b and Vzz are from the principal values whose axes lie nearest to HSE06's. An atom's spin is the net spin, in electrons, of all the space that is nearer to it than to any other atom, so a vacancy's is shared among its neighbours. The parts by angular momentum are those within its PAW sphere, which misses much of a diffuse orbital and can take in some of a neighbour's. Places are in Å from the defect's middle. They and the axes are in the Cartesian frame of the primitive cell below. A small v is a vacancy.", "notes": ["Spin lies in the d shell of Co. Except in high-spin d⁵ and octahedral d³, the missing orbital term can change its couplings by up to a factor of three, or even their sign."], "structure_in_HSE06": {"in_words": "One Ge lies on a 4-fold site of Si, with 4 Si at 2.39 to 2.43 Å and 1 Co at 2.77 Å. One Co lies between the sites, with 9 Si at 2.42 to 2.75 Å and 1 Ge at 2.77 Å. Those two atoms are 2.77 Å apart.", "atoms_as_element_x_y_z_spin": ["Ge -1.39 0.00 0.00 -0.01", "Co 1.39 0.00 0.00 1.81", "Si -2.74 -1.39 -1.40 0.01", "Si -2.74 1.40 1.39 0.01", "Si 2.77 -1.40 -1.40 0.03", "Si 2.77 1.40 1.40 0.03", "Si -0.01 1.42 -1.42 0.03", "Si -0.01 -1.42 1.42 0.03", "Si 4.11 0.00 0.00 -0.01", "Si 1.37 -2.74 0.00 -0.01", "Si 1.38 0.00 2.74 -0.01", "Si 1.37 0.00 -2.75 -0.01", "Si 1.38 2.75 0.00 -0.01"]}, "spin_on_all_atoms_by_element": {"HSE06": {"Co": 1.81, "Ge": -0.01, "Si": 0.2}, "DD-PBE0": {"Co": 1.6, "Ge": 0.0, "Si": 0.4}, "r²SCAN": {"Co": 1.65, "Ge": -0.01, "Si": 0.36}, "PBEsol": {"Co": 1.31, "Ge": 0.01, "Si": 0.68}, "PBEsol on the mesh": {"Co": 1.35, "Ge": 0.01, "Si": 0.64}}, "isotopes": {"⁵⁹Co": {"I": "7/2", "γ/2π_MHz/T": 10.077, "Q_barn": 0.42, "natural_abundance_percent": 100.0, "tests_on_radicals": {"with pure d spin": {"all_electron_a_in_HSE06_MHz": -307, "VASP's_error_percent": {"HSE06": 6, "r²SCAN": 34, "PBEsol": 7}}}}, "⁷³Ge": {"I": "9/2", "γ/2π_MHz/T": -1.49, "Q_barn": -0.19, "natural_abundance_percent": 7.73, "tests_on_radicals": {"with s-like spin": {"all_electron_a_in_HSE06_MHz": -209, "VASP's_error_percent": {"HSE06": 1, "r²SCAN": -2, "PBEsol": 1}}, "with pure p spin": {"all_electron_a_in_HSE06_MHz": -60.2, "VASP's_error_percent": {"HSE06": -3, "r²SCAN": -14, "PBEsol": 0}}, "VASP's_error_in_b_in_HSE06_percent": 1}}, "²⁹Si": {"I": "1/2", "γ/2π_MHz/T": -8.465, "natural_abundance_percent": 4.6832, "tests_on_radicals": {"with s-like spin": {"all_electron_a_in_HSE06_MHz": -416, "VASP's_error_percent": {"HSE06": 1, "r²SCAN": -5, "PBEsol": 2}}, "with pure p spin": {"all_electron_a_in_HSE06_MHz": -145, "VASP's_error_percent": {"HSE06": 3, "r²SCAN": -15, "PBEsol": 8}}, "VASP's_error_in_b_in_HSE06_percent": -1}}}, "about_the_shells": "No symmetry was imposed on the runs. The approximate point group has those of the crystal's operations that keep the nearby atoms within 0.07 Å (0.2 Å in a flexible network, if its bonds match), and the main spins and their couplings within 15%, in HSE06 or on a mesh if one was run. Spins and tensors are averaged over it, since the supercell and its k-point often have less symmetry than the defect. Where they split like nuclei by more than that, the group found is too low. A shell is the nuclei of one element that lie about as far from the defect's middle and whose principal values match within about 5% of the largest, by symmetry or by chance. Its values are their mean, and its place, neighbours and axis are those of one of them. Only the defect's own atoms, those with the most spin and the most strongly coupled are given, and none that lies nearly as close to the defect's image in the next cell. The values are for one frozen structure, whose spin can be gathered on fewer atoms than ESR finds. A real centre that hops or tunnels between like distortions shows their average, and one on another of the host's sites may differ.", "approximate_point_group": "C2v", "shells": [{"nucleus": "⁵⁹Co", "count": 1, "role": "the defect's own and the one with the most spin in HSE06", "place_Å": "1.39 0.00 0.00", "neighbours": "9 Si at 2.42 to 2.75 Å and 1 Ge at 2.77 Å", "spin_on_each_atom": {"HSE06": 1.812, "DD-PBE0": 1.603, "r²SCAN": 1.646, "PBEsol": 1.314, "PBEsol on the mesh": 1.347}, "spin_in_its_sphere_in_HSE06": {"s": 0.009, "p": 0.009, "d": 1.799}, "isotropic_a_MHz": {"HSE06": -123, "DD-PBE0": -108, "r²SCAN": -92.8, "PBEsol": -89.3, "PBEsol on the mesh": -88.1}, "core's_part_of_a_in_HSE06_MHz": -229, "axial_b_MHz": {"HSE06": 0.8, "DD-PBE0": 0.99, "r²SCAN": 0.79, "PBEsol": 1.39, "PBEsol on the mesh": 0.99}, "principal_values_in_HSE06_MHz": [-125, -123, -122], "quadrupole_coupling_eQVzz/h_MHz": {"PBEsol": 3.68, "PBEsol on the mesh": 2.89}, "η_in_HSE06": 0.32}, {"nucleus": "⁷³Ge", "count": 1, "role": "the defect's own", "place_Å": "-1.39 0.00 0.00", "from_the_nearest_atom_with_the_most_spin_Å": 2.77, "neighbours": "4 Si at 2.39 to 2.43 Å and 1 Co at 2.77 Å", "spin_on_each_atom": {"HSE06": -0.009, "DD-PBE0": 0.0, "r²SCAN": -0.006, "PBEsol": 0.011, "PBEsol on the mesh": 0.01}, "spin_in_its_sphere_in_HSE06": {"s": 0.002, "p": -0.008, "d": 0.002}, "isotropic_a_MHz": {"HSE06": -4.04, "DD-PBE0": -3.82, "r²SCAN": -3.79, "PBEsol": -2.87, "PBEsol on the mesh": -3.71}, "axial_b_MHz": {"HSE06": 0.2, "DD-PBE0": 0.34, "r²SCAN": 0.35, "PBEsol": 0.47, "PBEsol on the mesh": 0.42}, "principal_values_in_HSE06_MHz": [-4.33, -4.17, -3.63], "axis_of_b_in_HSE06": "0.00 -0.71 0.71"}, {"nucleus": "²⁹Si", "count": 4, "place_Å": "1.37 0.00 -2.75", "from_the_nearest_atom_with_the_most_spin_Å": 2.75, "neighbours": "4 Si at 2.36 to 2.39 Å and 1 Co at 2.75 Å", "spin_on_each_atom": {"HSE06": -0.007, "DD-PBE0": 0.002, "r²SCAN": -0.004, "PBEsol": 0.012, "PBEsol on the mesh": 0.011}, "spin_in_its_sphere_in_HSE06": {"s": 0.002, "p": -0.005, "d": 0.002}, "isotropic_a_MHz": {"HSE06": -7.78, "DD-PBE0": -8.13, "r²SCAN": -7.57, "PBEsol": -6.91, "PBEsol on the mesh": -8.71}, "axial_b_MHz": {"HSE06": -0.71, "DD-PBE0": -1.3, "r²SCAN": -1.17, "PBEsol": -1.88, "PBEsol on the mesh": -1.7}, "principal_values_in_HSE06_MHz": [-9.21, -7.7, -6.43]}, {"nucleus": "²⁹Si", "count": 1, "place_Å": "4.11 0.00 0.00", "from_the_nearest_atom_with_the_most_spin_Å": 2.73, "neighbours": "4 Si at 2.36 to 2.39 Å and 1 Co at 2.73 Å", "spin_on_each_atom": {"HSE06": -0.009, "DD-PBE0": 0.0, "r²SCAN": -0.006, "PBEsol": 0.008, "PBEsol on the mesh": 0.009}, "spin_in_its_sphere_in_HSE06": {"s": 0.001, "p": -0.006, "d": 0.002}, "isotropic_a_MHz": {"HSE06": -7.19, "DD-PBE0": -7.49, "r²SCAN": -6.82, "PBEsol": -6.22, "PBEsol on the mesh": -7.96}, "axial_b_MHz": {"HSE06": 0.67, "DD-PBE0": 0.93, "r²SCAN": 1.0, "PBEsol": 1.13, "PBEsol on the mesh": 1.05}, "principal_values_in_HSE06_MHz": [-8.49, -7.23, -5.84]}, {"nucleus": "²⁹Si", "count": 2, "place_Å": "-0.01 -1.42 1.42", "from_the_nearest_atom_with_the_most_spin_Å": 2.44, "neighbours": "3 Si at 2.35 to 2.39 Å, 1 Ge at 2.43 Å and 1 Co at 2.44 Å", "spin_on_each_atom": {"HSE06": 0.031, "DD-PBE0": 0.042, "r²SCAN": 0.045, "PBEsol": 0.05, "PBEsol on the mesh": 0.045}, "spin_in_its_sphere_in_HSE06": {"s": 0.002, "p": 0.018, "d": -0.003}, "isotropic_a_MHz": {"HSE06": -6.21, "DD-PBE0": -5.08, "r²SCAN": -11.4, "PBEsol": -4.3, "PBEsol on the mesh": -4.25}, "axial_b_MHz": {"HSE06": 0.97, "DD-PBE0": 1.6, "r²SCAN": 1.66, "PBEsol": 2.05, "PBEsol on the mesh": 1.86}, "principal_values_in_HSE06_MHz": [-7.3, -7.07, -4.27], "axis_of_b_in_HSE06": "0.55 0.59 -0.59"}, {"nucleus": "²⁹Si", "count": 2, "place_Å": "2.77 -1.40 -1.40", "from_the_nearest_atom_with_the_most_spin_Å": 2.42, "neighbours": "4 Si at 2.35 to 2.39 Å and 1 Co at 2.42 Å", "spin_on_each_atom": {"HSE06": 0.033, "DD-PBE0": 0.044, "r²SCAN": 0.048, "PBEsol": 0.05, "PBEsol on the mesh": 0.047}, "spin_in_its_sphere_in_HSE06": {"s": 0.002, "p": 0.019, "d": -0.003}, "isotropic_a_MHz": {"HSE06": -6.11, "DD-PBE0": -4.75, "r²SCAN": -11.3, "PBEsol": -3.69, "PBEsol on the mesh": -3.8}, "axial_b_MHz": {"HSE06": 1.08, "DD-PBE0": 1.71, "r²SCAN": 1.78, "PBEsol": 2.09, "PBEsol on the mesh": 1.94}, "principal_values_in_HSE06_MHz": [-7.23, -7.14, -3.95], "axis_of_b_in_HSE06": "0.59 -0.57 -0.57"}, {"nucleus": "²⁹Si", "count": 4, "place_Å": "2.74 -1.37 4.09", "from_the_nearest_atom_with_the_most_spin_Å": 4.52, "neighbours": "4 Si at 2.35 to 2.36 Å", "spin_on_each_atom": {"HSE06": 0.006, "DD-PBE0": 0.01, "r²SCAN": 0.009, "PBEsol": 0.013, "PBEsol on the mesh": 0.012}, "spin_in_its_sphere_in_HSE06": {"s": 0.001, "p": 0.003}, "isotropic_a_MHz": {"HSE06": -3.74, "DD-PBE0": -3.78, "r²SCAN": -4.29, "PBEsol": -3.31, "PBEsol on the mesh": -4.39}, "axial_b_MHz": {"HSE06": -0.51, "DD-PBE0": -0.76, "r²SCAN": -0.72, "PBEsol": -1.03, "PBEsol on the mesh": -0.9}, "principal_values_in_HSE06_MHz": [-4.76, -3.3, -3.16], "axis_of_b_in_HSE06": "0.52 -0.52 0.68"}, {"nucleus": "²⁹Si", "count": 2, "place_Å": "-2.74 -1.39 -1.40", "from_the_nearest_atom_with_the_most_spin_Å": 4.58, "neighbours": "3 Si at 2.35 Å and 1 Ge at 2.39 Å", "spin_on_each_atom": {"HSE06": 0.006, "DD-PBE0": 0.01, "r²SCAN": 0.009, "PBEsol": 0.014, "PBEsol on the mesh": 0.013}, "spin_in_its_sphere_in_HSE06": {"s": 0.001, "p": 0.003}, "isotropic_a_MHz": {"HSE06": -3.55, "DD-PBE0": -3.54, "r²SCAN": -4.19, "PBEsol": -3.03, "PBEsol on the mesh": -4.09}, "axial_b_MHz": {"HSE06": -0.52, "DD-PBE0": -0.8, "r²SCAN": -0.73, "PBEsol": -1.08, "PBEsol on the mesh": -0.96}, "principal_values_in_HSE06_MHz": [-4.58, -3.1, -2.96], "axis_of_b_in_HSE06": "0.69 0.51 0.51"}], "agreement_between_methods": {"about": "Each is against HSE06. The overlap is 1 − Σ|s − s′|/Σ(|s| + |s′|) over all atoms, and is 1 where their spins are the same. The counts and the mean are over the shells above that have a principal value of 5 MHz or more in HSE06, and the mean is of the changes' sizes, in the principal value whose axis lies nearest to that of HSE06's largest.", "DD-PBE0": {"overlap_of_the_atoms'_spins": 0.9, "shells_with_the_same_sign_of_a": "5 of 5", "same_strongest_shell": true, "mean_change_in_the_largest_principal_value_percent": 13}, "r²SCAN": {"overlap_of_the_atoms'_spins": 0.92, "shells_with_the_same_sign_of_a": "5 of 5", "same_strongest_shell": true, "mean_change_in_the_largest_principal_value_percent": 40}, "PBEsol": {"overlap_of_the_atoms'_spins": 0.76, "shells_with_the_same_sign_of_a": "5 of 5", "same_strongest_shell": true, "mean_change_in_the_largest_principal_value_percent": 18}}, "host_crystal": {"space_group": "Fd-3m", "primitive_cell_Å": ["0.0000 2.7221 -2.7221", "-2.7221 -2.7221 0.0000", "0.0000 2.7221 2.7221"], "supercell_matrix": [[-3, -6, -3], [-3, 0, 3], [-3, 0, -3]], "nearest_image_Å": 16.3}, "run_times": ["a rough start in PBEsol or PBEsol+U, an HSE06 relaxation, and the couplings in HSE06 and then in the three other methods, and in PBEsol on a mesh, in VASP (217 atoms): 6,510 s on 32 vCPUs (Intel Xeon)."]}